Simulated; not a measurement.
{"formula": "Pd6In5Sn", "space_group": "Cmmm", "property": "electric field gradients and quadrupole couplings", "method": {"name": "r²SCAN", "program": "dft", "known_error": "In our tests on 74 crystals, 83 quadrupole couplings of various elements lay typically 10% from the measured ones, and within 25% four times in five, though small ones can be far off."}, "notes": ["The gradients are for atoms at rest. Vzz is the tensor's principal value of largest size. A coupling is the size of eQVzz/h, for the isotope's tabulated quadrupole moment Q (Stone, IAEA, INDC(NDS)-0833, 2021). A site's number counts its element's sites in the structure's order.", "Spin–orbit coupling is left out, which can move the gradients at and beside In and Sn. In our tests it moved some heavy elements' by next to nothing, and Bi's in Bi₂Se₃ by over half."], "caution": "Some of these results are doubtful; see the notes after them.", "structure": {"cell": {"a": 4.629, "b": 13.879, "c": 6.578}, "sites": [["Pd", "4k", 0, 0, 0.2511], ["Pd", "8n", 0, 0.3345, 0.2499], ["In", "2b", 0.5, 0, 0], ["In", "4i", 0, 0.1672, 0], ["In", "4j", 0, 0.1684, 0.5], ["Sn", "2c", 0.5, 0, 0.5]], "relaxed_in": "r²SCAN", "starting_structure": "a calculated one from the Alexandria database"}, "values": {"sites": {"Pd1": {"Vzz_1e21_V_per_m2": null}, "Pd2": {"Vzz_1e21_V_per_m2": null}, "In1": {"Vzz_1e21_V_per_m2": 2.37, "asymmetry": 0.33, "Vzz_axis": "along c", "isotope": "115In", "quadrupole_coupling_size_MHz": 44.3, "highest_NQR_line_MHz": 7.32}, "In2": {"Vzz_1e21_V_per_m2": 0.11, "asymmetry": 0.3, "Vzz_axis": "along b", "isotope": "115In", "quadrupole_coupling_size_MHz": 1.97, "highest_NQR_line_MHz": 0.325}, "In3": {"Vzz_1e21_V_per_m2": -1.32, "asymmetry": 0.02, "Vzz_axis": "along c", "isotope": "115In", "quadrupole_coupling_size_MHz": 24.6, "highest_NQR_line_MHz": 4.09}, "Sn": {"Vzz_1e21_V_per_m2": null}}}, "ground_state": {"method": "r²SCAN", "program": "dft", "energy_above_hull_meV_per_atom": 35, "magnetic_order": "none"}, "notes_on_the_results": {"notes": ["In 10²¹ V/m², Vzz comes out as −0.53 (asymmetry 0.02) at Pd1, −0.24 (asymmetry 0.69) at Pd2 and −0.36 (asymmetry 0.80) at Sn. That isn't given as a value, since it changes much with the k-points.", "At In1, a coarser mesh of k-points changes the gradient by 6%.", "At In2, a coarser mesh of k-points changes the gradient by 28%.", "At In3, a coarser mesh of k-points changes the gradient by 22%.", "By Löwdin's projections, In1's p orbital along the axis of Vzz holds 0.70 electrons, and the two across it 0.73 each on average; In2's p orbital along the axis of Vzz holds 0.72 electrons, and the two across it 0.72 each on average; In3's p orbital along the axis of Vzz holds 0.73 electrons, and the two across it 0.71 each on average. These counts move charge from anions to cations, so they compare only between sites with like neighbours, and to about 0.03 electron. In our tests an imbalance of under 0.2 electron followed the gradient poorly.", "Where the asymmetry is near 1, Vzz's sign and axis say little."]}, "run_times": {"this_property": ["r²SCAN single point with electric field gradients, 2 runs (12 atoms): 17 s (432 k-points) and 29 s (900 k-points) on 16 vCPUs (Intel Xeon).", "r²SCAN single point (12 atoms, 432 k-points): 24 s on 16 vCPUs (Intel Xeon).", "Together these used 19 vCPU-minutes."]}}